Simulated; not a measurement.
{"formula": "CdCN3H6I3", "space_group": "Cc", "property": "Bader charges", "method": {"name": "r²SCAN+rVV10, with Bader's analysis of the density", "program": "our DFT code", "known_error": "In our tests on over 100 crystals, our DFT code's and VASP's mean charges of an element differed by 0.01 e in the median, and by about 0.3 e at most, in perchlorates, where our DFT code's match a calculation with all the electrons."}, "notes": ["Sites are numbered by element in the order of the structure's list, and are given only where an element's atoms differ by 0.05 e or more.", "A Bader charge is not an oxidation state: in a salt it's usually smaller, and in an alloy it also counts how the atoms share the space.", "Our own script averages the atoms' charges, and gives any maximum of the density on a bond between two like atoms of a non-metal or metalloid to those atoms.", "The values leave out spin–orbit coupling.", "The remaining notes are on the crystal's structure and ground state.", "The gap in r²SCAN+rVV10 is typically 20 to 30% too narrow, by our tests.", "With spin–orbit coupling a gap in r²SCAN+rVV10 is usually too narrow, so it needn't be nearer the real one than the gap without."], "structure": {"cell": {"a": 8.247, "b": 16.188, "c": 8.092, "beta": 106.2}, "sites": [["Cd", "4a", 0, 0.0463, 0], ["C", "4a", 0.0376, 0.3182, 0.5825], ["N", "4a", 0.0177, 0.355, 0.431], ["N", "4a", 0.0175, 0.3611, 0.7153], ["N", "4a", 0.082, 0.2391, 0.6022], ["H", "4a", 0.0162, 0.331, 0.8244], ["H", "4a", 0.0224, 0.3215, 0.327], ["H", "4a", 0.0939, 0.2109, 0.7161], ["H", "4a", 0.11, 0.2065, 0.5075], ["H", "4a", 0.4624, 0.0825, 0.1946], ["H", "4a", 0.4701, 0.0871, 0.9118], ["I", "4a", 0.0559, 0.2121, 0.0782], ["I", "4a", 0.2828, 0.0477, 0.5056], ["I", "4a", 0.295, 0.4504, 0.1498]], "relaxed_in": "r²SCAN+rVV10", "starting_structure": "a calculated one from the Materials Project"}, "values": {"mean_charges_e": {"Cd": 0.83, "C": 1.87, "N": -1.3, "H": 0.47, "I": -0.53}, "charges_of_unlike_sites_e": {"I1": -0.56, "I2": -0.57, "I3": -0.46}, "mean_basin_volumes_Å3": {"Cd": 21.9, "C": 4.5, "N": 17.6, "H": 3.7, "I": 51.0}}, "ground_state": {"method": "r²SCAN+rVV10", "program": "our DFT code", "energy_above_hull_meV_per_atom": 14, "magnetic_order": "none"}, "run_times": {"this_property": ["Our DFT code, r²SCAN+rVV10 single point with Bader charges (28 atoms, 80 k-points): 27 s on 16 vCPUs (AMD EPYC)."]}}